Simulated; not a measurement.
{"formula": "La3Rh2PtSn3", "space_group": "P-62m", "property": "Bader charges", "method": {"name": "r²SCAN, with Bader's analysis of the density", "program": "our DFT code", "known_error": "In our tests on over 100 crystals, our DFT code's and VASP's mean charges of an element differed by 0.01 e in the median, and by about 0.3 e at most, in perchlorates, where our DFT code's match a calculation with all the electrons."}, "notes": ["A Bader charge is not an oxidation state: in a salt it's usually smaller, and in an alloy it also counts how the atoms share the space.", "Our own script averages the atoms' charges, and gives any maximum of the density on a bond between two like atoms of a non-metal or metalloid to those atoms.", "Electrons between the atoms, as in an electride, count as an atom's unless the density has a maximum there.", "The values leave out spin–orbit coupling."], "values": {"mean_charges_e": {"La": 1.42, "Rh": -1.27, "Pt": -1.43, "Sn": -0.1}, "mean_basin_volumes_Å3": {"La": 21.6, "Rh": 24.6, "Pt": 24.5, "Sn": 23.6}}, "structure": {"cell": {"a": 7.579, "c": 4.211}, "sites": [["La", "3f", 0.4171, 0, 0], ["Rh", "2d", "1/3", "2/3", 0.5], ["Pt", "1a", 0, 0, 0], ["Sn", "3g", 0.7501, 0, 0.5]], "relaxed_in": "r²SCAN", "starting_structure": "a calculated one from the Open Quantum Materials Database"}, "ground_state": {"method": "r²SCAN", "program": "our DFT code", "energy_above_hull_meV_per_atom": 37, "magnetic_order": "none"}, "run_times": {"this_property": ["Our DFT code, r²SCAN single point with Bader charges (9 atoms, 588 k-points): 51 s on 4 vCPUs (AMD EPYC)."]}}